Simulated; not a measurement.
{"formula": "Mg3Hf2Ni2", "space_group": "Cmmm", "property": "relaxed structure and formation energy", "method": {"name": "r²SCAN", "program": "dft", "known_error": "On alloys and other crystals with few anions or none in our tests, it missed measured formation enthalpies by 0.05 eV per atom and volumes by 1.5% on average. Its competing phases and elements may have used any of our builds. Put on one zero, their energies agreed within 0.13 meV per atom in nine of ten, but about one magnetic run in fifty ended in another state."}, "notes": ["A learned potential took the relaxation's first steps, and DFT finished it. No distortion of lower symmetry was looked for, except any that an order of spins or orbitals brings, so the crystal may be unstable against one.", "The values with spin–orbit coupling rest on a further run, with no atom moved. All the others leave it out.", "The hull is built from a list of measured and predicted phases of these elements, in the same method. Most of those were relaxed by a learned potential and then loosely by DFT, which in a few left the potential's cell as it was.", "In our tests the cohesive energies of 22 transition metals missed by 0.4 eV per atom on average, and a compound carries its elements' errors in proportion.", "The states at the Fermi level are averaged over about 0.1 eV.", "A label such as Mg1 counts that element's sites, in the structure's order.", "Our list of phases has no other structure of this formula, so none was compared."], "structure": {"cell": {"a": 3.973, "b": 20.35, "c": 3.252}, "sites": [["Mg", "2a", 0, 0, 0], ["Mg", "4j", 0, 0.4161, 0.5], ["Hf", "4i", 0, 0.1837, 0], ["Ni", "4j", 0, 0.2881, 0.5]], "relaxed_in": "r²SCAN", "before_relaxation": {"source": "a calculated one, made by putting other elements into a structure from the Materials Project or the Crystallography Open Database and relaxing it with the learned potential PET-OMat", "space_group": "Cmmm", "cell": {"a": 4.056, "b": 20.091, "c": 3.25}, "sites": [["Mg", "2a", 0, 0, 0], ["Mg", "4j", 0, 0.4174, 0.5], ["Hf", "4i", 0, 0.1829, 0], ["Ni", "4j", 0, 0.2883, 0.5]]}}, "values": {"formation_energy_eV_per_atom": -0.257, "energy_above_hull_meV_per_atom": 29, "cohesive_energy_eV_per_atom": 4.14, "band_gap_eV": 0.0, "states_at_fermi_level_per_eV_per_atom": 0.41, "unenhanced_sommerfeld_coefficient_mJ_per_K2_per_mol_of_atoms": 0.98, "density_g_per_cm3": 6.91, "volume_Å3_per_atom": 18.78, "magnetic_order": "none", "formation_energy_with_spin_orbit_eV_per_atom": -0.26, "band_gap_with_spin_orbit_eV": 0.0, "states_at_fermi_level_with_spin_orbit_per_eV_per_atom": 0.41, "dimensions_of_bonding": 3, "is_polar": false, "nearest_neighbours_Å": {"Ni–Ni": 2.52, "Mg–Ni": 2.6, "Hf–Ni": 2.63, "Mg–Mg": 3.08}, "neighbours": {"Mg1": "10 Mg (8 at 3.08 and 2 at 3.25 Å) and 2 Hf at 3.74 Å", "Mg2": "1 Ni at 2.60 Å, 6 Mg (4 at 3.08 and 2 at 3.25 Å) and 4 Hf at 3.27 Å", "Hf": "6 Ni (4 at 2.63 and 2 at 2.68 Å), 4 Hf (2 at 3.25 and 2 at 3.35 Å) and 5 Mg (4 at 3.27 and 1 at 3.74 Å)", "Ni": "2 Ni at 2.52 Å, 1 Mg at 2.60 Å and 6 Hf (4 at 2.63 and 2 at 2.68 Å)"}, "lowest_mixture_of_other_formulas": [{"formula": "HfNi", "space_group": "Cmcm", "share_of_atoms": 0.571, "formation_energy_eV_per_atom": -0.5, "structure_is_from": "the Materials Project"}, {"formula": "Mg", "share_of_atoms": 0.429}], "energy_above_that_mixture_meV_per_atom": 29}, "notes_on_the_results": {"notes": ["The formation energy is relative to hcp Mg, hcp Hf and ferromagnetic fcc Ni.", "No lower state came from starting with parallel or opposed spins."]}, "run_times": {"relaxation_and_ground_state": ["The learned potential PET-OMat, first guess at the structure, which DFT may not use (7 atoms): 7 s on 4 vCPUs (Intel Xeon).", "r²SCAN single point, 11 runs: from 9 s (7 atoms, 240 k-points, light settings) to 32 s (14 atoms, 120 k-points, spin-polarised, light settings) on 4 vCPUs (AMD EPYC), summing to 3.6 min.", "r²SCAN single point (14 atoms, 120 k-points, spin-polarised, light settings): 18 s on 16 vCPUs (AMD EPYC).", "r²SCAN relaxation (7 atoms, 280 k-points, 5 steps): 25 s on 4 vCPUs (AMD EPYC).", "r²SCAN single point with band energies (7 atoms, 320 k-points, bands at 292 k-points): 10 s on 16 vCPUs (AMD EPYC).", "r²SCAN single point with density of states (7 atoms, 140 k-points, 1,120-point k-mesh for the density of states): 21 s on 4 vCPUs (AMD EPYC).", "r²SCAN+SOC single point with density of states (7 atoms, 140 k-points, 1,120-point k-mesh for the density of states): 20 s on 16 vCPUs (AMD EPYC).", "Together these used 31 vCPU-minutes."]}}